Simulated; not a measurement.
{"formula": "LaAg2PuO2Te2", "space_group": "P4mm", "property": "band gap", "method": {"name": "HSE06, without phonons or spin–orbit coupling", "program": "dft", "known_error": "We have no test on such magnets, and in our tests on four magnetic dioxides of actinides HSE06 missed the measured gap by 0.3 eV on average."}, "notes": ["Whether the gap is direct is judged in the zone of the magnetic cell, which is 4 times as large as the crystal's primitive cell and folds its bands.", "Spin–orbit coupling, which is left out, splits a partly filled f shell, and may change this gap markedly.", "The remaining notes are on the crystal's structure and ground state.", "A partly filled 5f shell has several states in r²SCAN, and a calculation can end in one that is up to 0.1 eV per atom above the lowest, with another gap and another ranking of the magnetic orders.", "r²SCAN puts the filled 5f levels of plutonium too high and the empty ones too low, so the real gap may be much wider than r²SCAN's.", "r²SCAN can choose the wrong magnetic order, or give one to a crystal that really has none."], "caution": "The crystal's structure or ground state is in some doubt; see the notes after the results.", "values": {"band_gap_eV": 2.19, "gap_type": "direct", "least_direct_gap_eV": 2.19, "band_gap_with_spin_orbit_eV": null}, "structure": {"cell": {"a": 4.178, "c": 10.01}, "sites": [["Ag", "2c", 0.5, 0, 0], ["La", "1a", 0, 0, 0.3875], ["Pu", "1b", 0.5, 0.5, 0.6194], ["O", "2c", 0.5, 0, 0.5077], ["Te", "1a", 0, 0, 0.7997], ["Te", "1b", 0.5, 0.5, 0.2023]], "relaxed_in": "r²SCAN", "starting_structure": "a calculated one from the Open Quantum Materials Database"}, "ground_state": {"method": "r²SCAN", "program": "dft", "energy_above_hull_meV_per_atom": 10, "band_gap_eV": 0.48, "band_gap_with_spin_orbit_eV": 0.5, "magnetic_order": "antiferromagnetic"}, "notes_on_the_results": {"notes": ["HSE06 with spin–orbit coupling isn't set up here for magnets. The change that the coupling makes in r²SCAN would leave a gap of 2.21 eV, but what it does to this partly filled shell there needn't hold in HSE06.", "The remaining notes are on the crystal's structure and ground state.", "The ground state's moments on plutonium are the spins alone, without the orbital moments that spin–orbit coupling brings. The real moments on plutonium, and their order, may be quite different, or they may vanish.", "In its magnetic order, a distortion shifts atoms by up to 0.03 Å, which is averaged out in the structure that is given.", "The ground state's band edges weren't searched for again with spin–orbit coupling, so its gap with that may be too wide."]}, "run_times": {"this_property": ["HSE06 single point with band energies, with its SCF unconverged (32 atoms, 12 k-points, bands at 4 k-points, spin-polarised): 4.4 min on 32 vCPUs (Intel Xeon).", "HSE06 single point with band energies, 2 runs (32 atoms, 12 k-points, bands at 4 k-points, spin-polarised): 1.8 to 5.4 h each on 32 vCPUs.", "PBEsol+U single point, with its SCF unconverged (32 atoms, 6 k-points, spin-polarised): 7.6 min on 4 vCPUs (Intel Xeon).", "PBEsol+U single point (32 atoms, 6 k-points, spin-polarised): 5.6 min on 16 vCPUs (AMD EPYC).", "PBEsol+U single point (32 atoms, 6 k-points, spin-polarised): 88 s on 4 vCPUs (Intel Xeon).", "PBEsol+U search for the lowest filling of the orbitals (32 atoms, 6 k-points, spin-polarised, light settings): 6.7 min on 16 vCPUs (AMD EPYC).", "Together these used 237 vCPU-hours."]}}